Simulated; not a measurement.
{"formula": "La2Zn17", "space_group": "R-3m", "property": "surface energy and work function", "of": {"face": "(1 0 -1 1)", "terminations": ["LaZn2, with 2 Zn at 0.37 Å beneath it as cut", "Zn, with LaZn2 at 1.05 Å beneath it as cut"]}, "method": {"name": "r²SCAN on a slab", "program": "dft", "known_error": "In our r²SCAN tests, work functions were 0.2 eV too low on average and up to 0.7 (37 faces of 16 crystals), and five elements' mean surface energies within 21% of measurement; compounds' are untested."}, "notes": ["The surface stress is rough: in our test on one face of a metal, it went from 0.8 to 1.9 N/m with the mesh and the thickness.", "The cut breaks 23.9 La–Zn (3.23 to 3.44 Å) and 23.9 Zn–Zn (2.58 to 2.80 Å) bonds per nm², for the two new faces together.", "The slab's two sides differ, so its energy and stress are their means, and any pair of numbers is in the order of the terminations.", "The slab is bare and stoichiometric. A learned potential (PET-OMat) chose its cut and starting positions, from which r²SCAN relaxed it, with its middle held. A reconstruction may have been missed, and no other thickness was tried."], "structure": {"cell": {"a": 9.018, "c": 13.173}, "sites": [["La", "6c", 0, 0, 0.3369], ["Zn", "6c", 0, 0, 0.0978], ["Zn", "9d", 0.5, 0, 0.5], ["Zn", "18f", 0.2886, 0, 0], ["Zn", "18h", 0.1642, 0.8358, 0.4886]], "relaxed_in": "r²SCAN", "starting_structure": "a measured one from the Crystallography Open Database", "slab": {"atoms": 38, "thickness_A": 13.4, "surface_cell": {"a": 6.81, "b": 6.81, "gamma": 97.1}}}, "values": {"mean_surface_energy_J_per_m2": 1.18, "work_function_eV": [3.51, 3.83], "mean_tensile_surface_stress_averaged_over_directions_N_per_m": 0.6, "outer_atoms_move_out_from_slab_middle_A": [{"Zn": -0.14, "La": -0.07}, {"Zn": -0.32}]}, "ground_state": {"method": "r²SCAN", "program": "dft", "energy_above_hull_meV_per_atom": 0, "magnetic_order": "none"}, "notes_on_the_results": {"notes": ["Another cut of this face gives 1.18 J/m²."]}, "run_times": {"this_property": ["The learned potential PET-OMat, first guess at the structure, which DFT may not use (19 atoms): 10 s on 4 vCPUs (AMD EPYC).", "The learned potential PET-OMat, screening and relaxations of candidate slabs, 4 runs (at most 112 atoms): from 48 s (1 face) to 4.6 min (12 faces) on 16 vCPUs (AMD EPYC), summing to 8.4 min.", "r²SCAN relaxation in a fixed cell, 6 runs (cell with vacuum): from 67 s (38 atoms, 36 k-points, 5 steps) to 3.4 min (57 atoms, 24 k-points, 7 steps) on 16 vCPUs (AMD EPYC), summing to 13 min.", "r²SCAN single point, 10 runs: from 40 s (19 atoms, 640 k-points) to 3.0 min (57 atoms, 48 k-points, cell with vacuum) on 16 vCPUs, summing to 17 min.", "Together these used 10 vCPU-hours.", "These runs were for 6 cuts of its faces together."]}}